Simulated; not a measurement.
{"formula": "CrRhBr6", "space_group": "C2", "property": "magnetic ground state among collinear orders", "method": {"name": "r²SCAN+U+rVV10 (U = 1 eV on Cr)", "program": "dft", "known_error": "On oxides and halides with a U in our tests, it told rightly whether a magnet has a net moment or is an antiferromagnet in 158 of 184, missed measured ordered moments by 0.3 μB on average, and gave an order to 10 of 11 that really have none. Its competing phases and elements may have used any of our builds. Put on one zero, their energies agreed within 0.13 meV per atom in nine of ten, but about one magnetic run in fifty ended in another state."}, "notes": ["The moments are spins alone, and a site's is that within a sphere whose radius is about 0.4 of its atom's shortest bond.", "In our tests on five chlorides and bromides, the gap in r²SCAN with a U was up to 1.5 eV too narrow."], "caution": "Some of these results are doubtful; see the notes after them.", "structure": {"cell": {"a": 6.304, "b": 10.911, "c": 6.426, "beta": 108.17}, "sites": [["Cr", "2a", 0, 0, 0], ["Rh", "2a", 0, 0.6668, 0], ["Br", "4c", 0.2237, 0.8322, 0.2357], ["Br", "4c", 0.253, 0.0089, 0.7668], ["Br", "4c", 0.2494, 0.659, 0.767]], "relaxed_in": "r²SCAN+U+rVV10 (U = 1 eV on Cr)", "starting_structure": "a calculated one from the Open Quantum Materials Database"}, "values": {"magnetic_order": "ferromagnetic", "kind_of_order_is_decided_in_this_method": false, "net_moment_μB_per_formula_unit": 3.0, "magnetisation_T": 0.17, "site_moments_μB": {"Cr": 2.89}, "list_of_orders": [{"order": "parallel spins", "energy_meV_per_magnetic_atom": 0}, {"order": "spins opposed in none of the Cr–Cr pairs at 6.30 Å, all at 6.43 Å and all at 7.47 Å", "energy_meV_per_magnetic_atom": 0.3}, {"order": "spins opposed in 2/3 of the Cr–Cr pairs at 6.30 Å, none at 6.43 Å and all at 7.47 Å", "energy_meV_per_magnetic_atom": 1.1}, {"order": "spins opposed in 2/3 of the Cr–Cr pairs at 6.30 Å, all at 6.43 Å and all at 7.47 Å", "energy_meV_per_magnetic_atom": 1.2}]}, "ground_state": {"method": "r²SCAN+U+rVV10", "program": "dft", "energy_above_hull_meV_per_atom": 4}, "notes_on_the_results": {"notes": ["By their coarse meshes of k-points, the list's energies can be several meV off.", "The magnetic order is undecided, since the lowest states are too close to rank with confidence. One of them has opposed spins and no net moment, and the values are for another.", "This is the lowest state found from eight collinear starts. The list's distances and energies, per Cr, are from rougher runs with fewer k-points, on the structure relaxed from parallel spins. With the full k-points, and relaxed only where that promised a gain, the best other state lies 0.3 meV per Cr higher. The gap depends on the order: in r²SCAN+U+rVV10 and on the same k-points, another state, with opposed spins and no net moment, has a gap that is 0.13 eV wider. The list leaves out further states, from +1.3 up."]}}